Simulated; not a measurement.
{"formula": "LaMgInBi3", "space_group": "P2_1/m", "property": "electric field gradients and quadrupole couplings", "method": {"name": "r²SCAN+rVV10", "program": "dft", "known_error": "In our tests on 74 crystals, 83 quadrupole couplings of various elements lay typically 10% from the measured ones, and within 25% four times in five, though small ones can be far off."}, "notes": ["The gradients are for atoms at rest. Vzz is the tensor's principal value of largest size. A coupling is the size of eQVzz/h, for the isotope's tabulated quadrupole moment Q (Stone, IAEA, INDC(NDS)-0833, 2021, and for Bi arXiv:2503.19488). A site's number counts its element's sites in the structure's order. The gradients are calculated with harder PAW data than usual, which can change the gradients at elements other than Bi by about a tenth.", "Spin–orbit coupling is left out, which can move the gradients at and beside In and Bi. In our tests it moved some heavy elements' by next to nothing, and Bi's in Bi₂Se₃ by over half."], "caution": "Some of these results are doubtful; see the notes after them.", "values": {"sites": {"La": {"Vzz_1e21_V_per_m2": 4.91, "asymmetry": 0.84, "isotope": "139La", "quadrupole_coupling_size_MHz": 24.5, "highest_NQR_line_MHz": 4.85}, "Mg": {"Vzz_1e21_V_per_m2": -0.68, "asymmetry": 0.15, "isotope": "25Mg", "quadrupole_coupling_size_MHz": 3.29, "highest_NQR_line_MHz": 0.981}, "In": {"Vzz_1e21_V_per_m2": 15.4, "asymmetry": 0.33, "isotope": "115In", "quadrupole_coupling_size_MHz": 287, "highest_NQR_line_MHz": 47.5}, "Bi1": {"Vzz_1e21_V_per_m2": 70.7, "asymmetry": 0.77, "Vzz_axis": "at 26° to its shortest bond (to In)", "isotope": "209Bi", "quadrupole_coupling_size_MHz": 722, "highest_NQR_line_MHz": 114}, "Bi2": {"Vzz_1e21_V_per_m2": 65.4, "asymmetry": 0.12, "Vzz_axis": "at 75° to its shortest bond (to Mg)", "isotope": "209Bi", "quadrupole_coupling_size_MHz": 667, "highest_NQR_line_MHz": 111}, "Bi3": {"Vzz_1e21_V_per_m2": -46.1, "asymmetry": 0.33, "Vzz_axis": "at 78° to its shortest bond (to In)", "isotope": "209Bi", "quadrupole_coupling_size_MHz": 471, "highest_NQR_line_MHz": 77.8}}}, "structure": {"cell": {"a": 6.958, "b": 4.653, "c": 11.656, "beta": 99.83}, "sites": [["La", "2e", 0.2242, 0.25, 0.3032], ["Mg", "2e", 0.6597, 0.25, 0.0921], ["In", "2e", 0.1339, 0.25, 0.6248], ["Bi", "2e", 0.053, 0.25, 0.8661], ["Bi", "2e", 0.5612, 0.25, 0.8353], ["Bi", "2e", 0.689, 0.25, 0.4716]], "relaxed_in": "r²SCAN+rVV10", "starting_structure": "a calculated one from the Alexandria database"}, "ground_state": {"method": "r²SCAN+rVV10", "program": "dft", "energy_above_hull_meV_per_atom": 61, "magnetic_order": "none"}, "notes_on_the_results": {"notes": ["By Löwdin's projections, Bi1's p orbital along the axis of Vzz holds 0.99 electrons, and the two across it 1.34 each on average; Bi2's p orbital along the axis of Vzz holds 1.11 electrons, and the two across it 1.47 each on average; Bi3's p orbital along the axis of Vzz holds 1.28 electrons, and the two across it 1.08 each on average. These counts move charge from anions to cations, so they compare only between sites with like neighbours, and to about 0.03 electron. In our tests such counts followed large changes of a gradient, but not always those of about 10%.", "At La, Mg and In, a coarser mesh of k-points may change the gradient by up to a quarter, or by 0.04 × 10²¹ V/m² where it is small.", "Where the asymmetry is near 1, Vzz's sign and axis say little."]}, "run_times": {"this_property": ["r²SCAN+rVV10 single point with electric field gradients, 2 runs (12 atoms, 800 eV cutoff): 64 s (252 k-points) and 70 s (504 k-points) on 16 vCPUs (AMD EPYC).", "r²SCAN+rVV10 single point (12 atoms, 252 k-points): 19 s on 16 vCPUs (AMD EPYC).", "Together these used 41 vCPU-minutes."]}}